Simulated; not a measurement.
{"formula": "Mg11Cu4Zn9", "space_group": "Cmmm", "property": "electric field gradients and quadrupole couplings", "method": {"name": "r²SCAN", "program": "dft", "known_error": "In our tests on 74 crystals, 83 quadrupole couplings of various elements lay typically 10% from the measured ones, and within 25% four times in five, though small ones can be far off."}, "notes": ["The gradients are for atoms at rest. Vzz is the tensor's principal value of largest size. A coupling is the size of eQVzz/h, for the isotope's tabulated quadrupole moment Q (Stone, IAEA, INDC(NDS)-0833, 2021). A site's number counts its element's sites in the structure's order."], "caution": "Some of these results are doubtful; see the notes after them.", "structure": {"cell": {"a": 12.938, "b": 19.501, "c": 3.168}, "sites": [["Mg", "2a", 0, 0, 0], ["Mg", "4g", 0.301, 0, 0], ["Mg", "4i", 0, 0.1606, 0], ["Mg", "4i", 0, 0.3696, 0], ["Mg", "8p", 0.2341, 0.1748, 0], ["Cu", "8q", 0.1519, 0.3998, 0.5], ["Zn", "2c", 0.5, 0, 0.5], ["Zn", "8q", 0.1028, 0.2669, 0.5], ["Zn", "8q", 0.1481, 0.0698, 0.5]], "relaxed_in": "r²SCAN", "starting_structure": "a calculated one from the Alexandria database"}, "values": {"sites": {"Mg1": {"Vzz_1e21_V_per_m2": -0.45, "asymmetry": 0.78, "isotope": "25Mg", "quadrupole_coupling_size_MHz": 2.17, "highest_NQR_line_MHz": 0.596}, "Mg2": {"Vzz_1e21_V_per_m2": 1.24, "asymmetry": 0.17, "isotope": "25Mg", "quadrupole_coupling_size_MHz": 5.99, "highest_NQR_line_MHz": 1.79}, "Mg3": {"Vzz_1e21_V_per_m2": 0.37, "asymmetry": 0.12, "isotope": "25Mg", "quadrupole_coupling_size_MHz": 1.8, "highest_NQR_line_MHz": 0.538}, "Mg4": {"Vzz_1e21_V_per_m2": 1.22, "asymmetry": 0.29, "isotope": "25Mg", "quadrupole_coupling_size_MHz": 5.86, "highest_NQR_line_MHz": 1.73}, "Mg5": {"Vzz_1e21_V_per_m2": -0.53, "asymmetry": 0.75, "isotope": "25Mg", "quadrupole_coupling_size_MHz": 2.53, "highest_NQR_line_MHz": 0.699}, "Cu": {"Vzz_1e21_V_per_m2": 1.48, "asymmetry": 0.54, "Vzz_axis": "along c", "isotope": "63Cu", "quadrupole_coupling_size_MHz": 7.85, "highest_NQR_line_MHz": 4.11}, "Zn1": {"Vzz_1e21_V_per_m2": 6.22, "asymmetry": 0.01, "isotope": "67Zn", "quadrupole_coupling_size_MHz": 18.3, "highest_NQR_line_MHz": 5.5}, "Zn2": {"Vzz_1e21_V_per_m2": 2.77, "asymmetry": 0.89, "isotope": "67Zn", "quadrupole_coupling_size_MHz": 8.17, "highest_NQR_line_MHz": 2.2}, "Zn3": {"Vzz_1e21_V_per_m2": -2.95, "asymmetry": 0.82, "isotope": "67Zn", "quadrupole_coupling_size_MHz": 8.71, "highest_NQR_line_MHz": 2.37}}}, "ground_state": {"method": "r²SCAN", "program": "dft", "energy_above_hull_meV_per_atom": 96, "magnetic_order": "none"}, "notes_on_the_results": {"notes": ["At Cu, a coarser mesh of k-points changes the gradient by 7%.", "By Löwdin's projections, Cu's d orbitals hold 9.86 electrons, and dxy + dx²−y² − (dxz + dyz)/2 − dz² is −0.01, with z along the axis of Vzz. These counts move charge from anions to cations, so they compare only between sites with like neighbours, and to about 0.03 electron. A positive imbalance makes Vzz more positive, but uneven p orbitals, which aren't counted, often outweigh it.", "At Mg1, Mg2, Mg3, Mg4, Mg5, Zn1, Zn2 and Zn3, a coarser mesh of k-points may change the gradient by up to a quarter, or by 0.04 × 10²¹ V/m² where it is small.", "Where the asymmetry is near 1, Vzz's sign and axis say little."]}, "run_times": {"this_property": ["r²SCAN single point with electric field gradients, 2 runs (24 atoms): 52 s (528 k-points) and 53 s (216 k-points) on 16 vCPUs (Intel Xeon).", "r²SCAN single point (24 atoms, 216 k-points): 30 s on 16 vCPUs (Intel Xeon).", "Together these used 36 vCPU-minutes."]}}